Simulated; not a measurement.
{"formula": "WSeS", "space_group": "P-3m1", "property": "point defect", "of": {"defect": "S on Se's site"}, "method": {"name": "r²SCAN+rVV10 supercell at one k-point, searched from several starting structures in PBEsol, corrected for its size, and set against HSE06's band edges", "program": "VASP 6.6.1, with our DFT code for the band edges and the permittivity, and pydefect 0.10.1 for the correction", "known_error": "This sort of defect wasn't checked systematically, but donors' levels deeper than 0.1 eV were 0.4 eV from measured ones on average, and anion vacancies' 0.6 eV; formation energies were 0.5 eV off for Schottky and Frenkel pairs, nearly all in halides, and a like calculation of neutral oxygen vacancies was 0.8 eV off."}, "notes": ["Charges from +2 to −2 were calculated, in a supercell of 54 atoms whose images lie 9.7 Å apart. There, at one mean-value k-point, away from Γ, VASP relaxed twelve defect structures with PBEsol, and then, with r²SCAN+rVV10, the best at each charge that the defect held. A relaxation stops, often at its first step in the second functional, once it is predicted to gain under 4 meV more in the first or 8 meV in the second, and that gain is counted. One that runs out of steps may have up to 50 meV left. The size correction (after Kumagai and Oba) uses a static permittivity of 5.9 to 14.1 by axis.", "An electron that might trap itself beside it wasn't sought. Only the nearest neighbours are listed, so longer bonds may be left out."], "caution": "The crystal's structure or ground state is in some doubt; see the notes after the results.", "structure": {"cell": {"a": 3.234, "c": 12.83}, "sites": [["W", "2d", "1/3", "2/3", 0.2402], ["Se", "2d", "1/3", "2/3", 0.6274], ["S", "2d", "1/3", "2/3", 0.879]], "relaxed_in": "r²SCAN+rVV10", "starting_structure": "a calculated one from the Materials Project"}, "values": {"host_band_gap_eV": 1.39, "stable_charges": [0], "transition_levels": [], "formation_energy_with_fermi_level_at_valence_band_top_eV": {"0": -0.06}, "formation_energy_with_fermi_level_in_mid_gap_eV": -0.06, "growth_for_these_energies": {"favours_the_defect": "most", "chemical_potentials_from_elements_at_0_K_eV": {"S": -0.45, "Se": 0.0}, "in_equilibrium_with": ["the phases into which the crystal would decompose, in its place", "solid WS₂ from the Materials Project"]}}, "ground_state": {"method": "r²SCAN+rVV10", "program": "our DFT code", "energy_above_hull_meV_per_atom": 11, "magnetic_order": "none"}, "notes_on_the_results": {"notes": ["Aligned by the mean electrostatic potential, HSE06's valence-band top lies 0.21 eV below r²SCAN+rVV10's, and its conduction-band bottom 0.19 eV above r²SCAN+rVV10's, whose gap is 0.99 eV with the supercell's settings. These values leave out spin–orbit coupling, which narrows the ground state's gap by 0.05 eV. Unless it is said below, a deep level stays put while those edges move, so its depth changes by that edge's shift.", "The defect is neutral at every Fermi level, with no level in the gap.", "At a charge of 0, it has 3 W at 2.40 Å, where Se had 3 W at 2.52 Å.", "These energies put the crystal 11 meV per atom above its competing phases of other formulas, which is within the functional's error, so it is taken as level with them, which narrows the chemical potentials' range or fixes them.", "When neutral it costs about nothing, so it mixes freely with the host.", "The remaining notes are on the crystal's structure and ground state.", "Only estimates put some other structures of this formula higher, so one may still be lower. They rest on stored DFT results in VASP's r²SCAN+rVV10, shifted by a fit to the scale of our DFT code's r²SCAN+rVV10. Only the shift depends on structures that a learned potential relaxed.", "At its size, the gap in r²SCAN+rVV10 is typically 20 to 40% too narrow, by our tests, and can be under half the real one."]}, "run_times": {"this_property": ["Our DFT code, r²SCAN single point, 2 runs (6 atoms): 6 s (98 k-points) and 8 s (432 k-points) on 4 vCPUs (AMD EPYC).", "Our DFT code, r²SCAN single point with band energies, 4 runs (6 atoms): from 5 s (225 k-points, bands at 4 k-points) to 11 s (98 k-points, bands at 96 k-points) on 4 vCPUs (AMD EPYC), summing to 30 s.", "Our DFT code, HSE06 single point with band energies (6 atoms, 225 k-points, bands at 4 k-points): 71 s on 16 vCPUs (Intel Xeon).", "Our DFT code, r²SCAN DFPT Γ-point phonons, permittivity and Born charges with their ground state (6 atoms, 225 k-points, further k-points of its own for the field's response): 32 s on 4 vCPUs (AMD EPYC 9R45).", "pydefect, finite-size charge corrections, 11 runs: 2 s each on 4 vCPUs, summing to 22 s.", "Its runs, timed or not, include those on the perfect crystal, and any on an element, but not those behind its hull of competing phases."]}}